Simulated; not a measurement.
{"formula": "Nb2O5", "space_group": "P1", "property": "point defect", "of": {"defect": "Ti on Nb's site", "site": ["Nb", "1a", 0.9405, 0.3532, 0.5325]}, "method": {"name": "HSE06 supercell at one k-point, with the atoms held where r²SCAN left them after a search in PBEsol, and corrected for its size", "program": "VASP 6.6.1, with our DFT code for the band gap and the permittivities, and pydefect 0.10.1 for the correction", "known_error": "Only two deep acceptors' levels were checked, which were 0.06 and 0.13 eV deeper than measured; it binds localised holes less deeply than our study in r²SCAN, by up to 2 eV in the widest gaps."}, "notes": ["Where Ti has a partly filled d or f shell, its levels are less sure, since its structures and spins come from semilocal functionals, and a hybrid too can misplace such a shell.", "This Ti has no valence electron left to give once the defect's charge is −1, so at +1 the further holes are on the host's atoms. Only the nearest neighbours are listed, so longer bonds may be left out.", "In such a compound of Nb, HSE06's gap may be too wide as well as too narrow, and the levels' depths err with it.", "The remaining notes are on the crystal's structure and ground state.", "The gap in r²SCAN is typically 20 to 30% too narrow, by our tests."], "caution": "Some of these results are doubtful; see the notes after them.", "structure": {"cell": {"a": 3.809, "b": 14.487, "c": 15.202, "alpha": 104.89, "beta": 97.24, "gamma": 97.51}, "sites": [["Nb", "1a", 0, 0, 0], ["Nb", "1a", 0.008, 0.8072, 0.262], ["Nb", "1a", 0.0754, 0.6235, 0.5349], ["Nb", "1a", 0.1689, 0.0757, 0.2613], ["Nb", "1a", 0.2097, 0.8895, 0.5351], ["Nb", "1a", 0.3432, 0.1587, 0.5313], ["Nb", "1a", 0.423, 0.1159, 0.7341], ["Nb", "1a", 0.5553, 0.3851, 0.7303], ["Nb", "1a", 0.6019, 0.1988, 0.0042], ["Nb", "1a", 0.688, 0.651, 0.7304], ["Nb", "1a", 0.7101, 0.4674, 0.0036], ["Nb", "1a", 0.768, 0.2745, 0.2655], ["Nb", "1a", 0.8255, 0.9214, 0.733], ["Nb", "1a", 0.8357, 0.7285, -0.0005], ["Nb", "1a", 0.928, 0.5461, 0.266], ["Nb", "1a", 0.9405, 0.3532, 0.5325], ["O", "1a", 0.0117, 0.481, 0.5476], ["O", "1a", 0.0267, 0.3696, 0.6881], ["O", "1a", 0.0755, 0.1592, 0.9925], ["O", "1a", 0.0913, 0.0523, 0.1314], ["O", "1a", 0.1092, 0.9524, 0.2643], ["O", "1a", 0.1387, 0.871, 0.4155], ["O", "1a", 0.1511, 0.7612, 0.5462], ["O", "1a", 0.1703, 0.6519, 0.6942], ["O", "1a", 0.2131, 0.4517, 0.9858], ["O", "1a", 0.2555, 0.2392, 0.2746], ["O", "1a", 0.2619, 0.1178, 0.4089], ["O", "1a", 0.3082, 0.0476, 0.5731], ["O", "1a", 0.3274, 0.9517, 0.7067], ["O", "1a", 0.3563, 0.7397, 0.9881], ["O", "1a", 0.4061, 0.5345, 0.2771], ["O", "1a", 0.4386, 0.3228, 0.5587], ["O", "1a", 0.4579, 0.227, 0.6925], ["O", "1a", 0.5049, 0.1567, 0.8565], ["O", "1a", 0.5127, 0.0353, 0.9908], ["O", "1a", 0.5456, 0.8228, 0.2799], ["O", "1a", 0.5936, 0.6226, 0.571], ["O", "1a", 0.614, 0.5133, 0.7192], ["O", "1a", 0.6228, 0.4037, 0.85], ["O", "1a", 0.6622, 0.3221, 1.0011], ["O", "1a", 0.677, 0.2222, 0.134], ["O", "1a", 0.6936, 0.1153, 0.273], ["O", "1a", 0.7388, 0.905, 0.5773], ["O", "1a", 0.7534, 0.7935, 0.7177], ["O", "1a", 0.7692, 0.695, 0.8523], ["O", "1a", 0.7851, 0.5934, 0.9846], ["O", "1a", 0.8139, 0.5069, 0.1333], ["O", "1a", 0.8325, 0.3995, 0.2702], ["O", "1a", 0.8555, 0.3051, 0.4093], ["O", "1a", 0.869, 0.1975, 0.5442], ["O", "1a", 0.8972, 0.0771, 0.7213], ["O", "1a", 0.9118, 0.9694, 0.8561], ["O", "1a", 0.9329, 0.8749, 0.9952], ["O", "1a", 0.9397, 0.7677, 0.1322], ["O", "1a", 0.9814, 0.6812, 0.2809], ["O", "1a", 0.9927, 0.5796, 0.4129]], "relaxed_in": "r²SCAN", "starting_structure": "a calculated one from the Materials Project"}, "values": {"host_band_gap_eV": 3.05, "stable_charges": null, "transition_levels": [{"charges": "+1/0", "above_valence_band_eV": null, "below_conduction_band_eV": null}, {"charges": "0/-1", "above_valence_band_eV": null, "below_conduction_band_eV": null}]}, "ground_state": {"method": "r²SCAN", "program": "our DFT code", "energy_above_hull_meV_per_atom": 0, "magnetic_order": "none"}, "notes_on_the_results": {"notes": ["Charges from +1 to −1 were calculated, in a supercell of 168 atoms whose images lie 11.4 Å apart. There, at one mean-value k-point, away from Γ, VASP relaxed twelve defect structures with PBEsol, and then, with r²SCAN, the best at each charge that the defect held. A relaxation stops, often at its first step in the second functional, once it is predicted to gain under 4 meV more in the first or 8 meV in the second, and that gain is counted. One that runs out of steps may have up to 50 meV left. The size correction (after Kumagai and Oba) uses a static permittivity of 25 to 42 by axis. Of three sites it is on the one that is lowest at a charge of −1, by 0.58 and 1.02 eV in PBEsol. Its other charges were started only there, and on another site its levels may differ. Of the 16 sites that Nb has, only three were calculated.", "VASP then ran HSE06 on three of the defect's structures and on the perfect cell, with the atoms held. Those are the states that were stable in r²SCAN or might become so, with any other spin that lay lowest in PBEsol but that neither of the two could hold, and the hybrid hasn't tested any other charge. The valence-band top is the perfect cell's highest level, moved by r²SCAN's step from its k-point to the true top, and the gap of 3.0 eV is HSE06's by our DFT code.", "The study in r²SCAN has these doubts. A hole traps itself beside it by 0.75 eV, and in the perfect crystal by 0.73 eV, so the defect hardly binds it, and the energy and levels at a charge of 0 aren't counted. The hybrid ran only on its structures, so a level beside a charge of 0 isn't settled here either.", "As the Fermi level rises through the gap, the defect's charge seems to go from +1 to 0, then −1. (+1/0) isn't settled, and came out 0.60 eV above the valence-band top and 2.45 eV below the conduction-band bottom. (0/−1) isn't settled, and came out 0.70 eV above the valence-band top and 2.35 eV below the conduction-band bottom.", "Counting from the valence-band top, the study from r²SCAN's energies, in the same gap, has (+1/0) unsettled at 0.39 eV; (0/−1) at 0.75 eV. That study's energy at a charge of 0 isn't plain r²SCAN's, whose self-interaction tends to spread a carrier. The trapped hole's energy is taken from its orbital, as calculated in the same structure without that carrier. Not all of that study's levels are settled.", "At a charge of −1, it has 4 O at 1.75 to 2.00 Å, where Nb had 4 O at 1.79 to 2.02 Å. At a charge of 0, with one unpaired electron and 58% of the atoms' spin on one O, it has 4 O at 1.74 to 1.99 Å, where Nb had 4 O at 1.79 to 2.02 Å. At a charge of +1, it has 6 O at 1.85 to 1.98 Å, where Nb had 4 O at 1.79 to 2.02 Å, and lies 0.4 Å off the site, and one O atom has moved 1.2 Å off its site, and two O have formed a bond of 1.50 Å.", "At a charge of 0, HSE06 leaves a force of 1.0 eV/Å, net of any in the perfect cell, on an atom, so that state might gain up to some tenths of an eV by relaxing. With self-interaction taken out, the study in r²SCAN traps a hole 0.75 eV from the valence-band top, at a charge of 0. Methods can differ by half an eV or more on such a carrier, even on one structure.", "Another form of this crystal is 4 meV per atom lower, so this one may be unstable to a distortion that this supercell can't hold."]}, "run_times": {"this_property": ["Our DFT code, r²SCAN single point, 2 runs (56 atoms): 33 s (16 k-points) and 87 s (56 k-points) on 16 vCPUs (Intel Xeon).", "Our DFT code, HSE06 single point with band energies (56 atoms, 10 k-points, bands at 3 k-points): 11 min on 32 vCPUs (Intel Xeon).", "Our DFT code, r²SCAN single point with band energies (56 atoms, 24 k-points, bands at 4 k-points): 13 s on 16 vCPUs (AMD EPYC).", "Our DFT code, r²SCAN DFPT Γ-point phonons, permittivity and Born charges with their ground state (56 atoms, 24 k-points, further k-points of its own for the field's response): 20 min on 16 vCPUs (AMD EPYC).", "pydefect, finite-size charge corrections, 22 runs: 3 to 6 s each on 4 vCPUs, summing to 78 s.", "Its runs, timed or not, include those on the perfect crystal, and the semilocal search for the defect's structures."]}}